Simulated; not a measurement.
{"formula": "La2PdPtGe4", "space_group": "Amm2", "property": "electric field gradients and quadrupole couplings", "method": {"name": "r²SCAN", "program": "our DFT code", "known_error": "These runs use's own PAW data, which differ from the ground state's."}, "notes": ["The gradients are for atoms at rest. Vzz is the tensor's principal value of largest size. A coupling is the size of eQVzz/h, for the isotope's tabulated quadrupole moment Q (Stone, IAEA, INDC(NDS)-0833, 2021). A site's number counts its element's sites in the structure's order.", "Spin–orbit coupling is left out, which can move the gradients at and beside Pt. In our tests it moved some heavy elements' by next to nothing, and Bi's in Bi₂Se₃ by over half.", "We haven't compared a gradient at Pt with measurement, so the known error doesn't cover it."], "structure": {"cell": {"a": 4.43, "b": 4.41, "c": 17.358}, "sites": [["La", "2a", 0, 0, 0], ["La", "2b", 0.5, 0, 0.2169], ["Pd", "2a", 0, 0, 0.786], ["Pt", "2b", 0.5, 0, 0.4292], ["Ge", "2a", 0, 0, 0.3579], ["Ge", "2a", 0, 0, 0.6437], ["Ge", "2b", 0.5, 0, 0.5711], ["Ge", "2b", 0.5, 0, 0.8566]], "relaxed_in": "r²SCAN", "starting_structure": "a calculated one from the Open Quantum Materials Database"}, "values": {"sites": {"La1": {"Vzz_1e21_V_per_m2": 4.03, "asymmetry": 0.05, "isotope": "139La", "quadrupole_coupling_size_MHz": 20.1, "highest_NQR_line_MHz": 4.3}, "La2": {"Vzz_1e21_V_per_m2": 2.95, "asymmetry": 0.12, "isotope": "139La", "quadrupole_coupling_size_MHz": 14.7, "highest_NQR_line_MHz": 3.14}, "Pd": {"Vzz_1e21_V_per_m2": -2.0, "asymmetry": 0.12, "isotope": "105Pd", "quadrupole_coupling_size_MHz": 31.9, "highest_NQR_line_MHz": 9.55}, "Pt": {"Vzz_1e21_V_per_m2": -5.16, "asymmetry": 0.41, "Vzz_axis": "along c (towards a neighbouring Ge)"}, "Ge1": {"Vzz_1e21_V_per_m2": -9.59, "asymmetry": 0.32, "isotope": "73Ge", "quadrupole_coupling_size_MHz": 45.4, "highest_NQR_line_MHz": 7.51}, "Ge2": {"Vzz_1e21_V_per_m2": 10.8, "asymmetry": 0.21, "isotope": "73Ge", "quadrupole_coupling_size_MHz": 51.1, "highest_NQR_line_MHz": 8.49}, "Ge3": {"Vzz_1e21_V_per_m2": 9.4, "asymmetry": 0.21, "isotope": "73Ge", "quadrupole_coupling_size_MHz": 44.6, "highest_NQR_line_MHz": 7.4}, "Ge4": {"Vzz_1e21_V_per_m2": -9.39, "asymmetry": 0.16, "isotope": "73Ge", "quadrupole_coupling_size_MHz": 44.5, "highest_NQR_line_MHz": 7.4}}}, "ground_state": {"method": "r²SCAN", "program": "our DFT code", "energy_above_hull_meV_per_atom": 1, "magnetic_order": "none"}, "notes_on_the_results": {"notes": ["By Löwdin's projections in our DFT code, Pt's d orbitals hold 8.92 electrons, and dxy + dx²−y² − (dxz + dyz)/2 − dz² is −0.05, with z along the axis of Vzz. These counts move charge from anions to cations, so they compare only between sites with like neighbours, and to about 0.03 electron. A positive imbalance makes Vzz more positive, but uneven p orbitals, which aren't counted, often outweigh it.", "The gradient at Pd and Pt is what is left of large parts that cancel. In our repeats of gradients over 0.3 × 10²¹ V/m² that passed our other checks, our DFT code's and VASP's sizes differed by over a quarter at 3 of 36 sites of Pd.", "At La1, La2, Pd, Ge1, Ge2, Ge3 and Ge4, a coarser mesh of k-points may change the gradient by up to a quarter, or by 0.04 × 10²¹ V/m² where it is small."]}, "run_times": {"this_property": ["Our DFT code, r²SCAN single point with electric field gradients (8 atoms, 2,520 k-points): 3.3 min on 4 vCPUs (Intel Xeon).", "Our DFT code, r²SCAN single point with electric field gradients on a coarser k-mesh as a check (8 atoms, 1,050 k-points): 62 s on 4 vCPUs (Intel Xeon).", "Our DFT code, r²SCAN single point (8 atoms, 540 k-points): 62 s on 4 vCPUs (AMD EPYC).", "Together these used 21 vCPU-minutes."]}}